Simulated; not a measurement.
{"fragment": "WOBr", "formula": "WOBr", "face": "W(110)", "about": "Part of a network of reactions for the thermal atomic layer deposition of W on itself. The slab was cut from the crystal at rev-vdW-DF2's lattice (a = 3.172 Å), and is 6.7 Å thick, with its lowest 50% of atoms held. In rev-vdW-DF2's tests of this slab with Cl, CO and an adatom, a finer k-mesh than the energies' moved an energy of adsorption by up to 0.04 eV (2.1%), a wider cell (where the site was the same) by 0.010 eV (0.5%), and more held layers by 0.02 eV (0.8%), where the percentages are of those energies' mean size.", "method": "Plane-wave PAW DFT. rev-vdW-DF2 made the structures and vibrations, from starts that learned potentials proposed, and r²SCAN+rVV10, optB88-vdW and RPBE are single points on those structures. optB88-vdW is close kin to rev-vdW-DF2, so their agreement shows little, and RPBE has no dispersion, so it binds large fragments too weakly. A star marks what is adsorbed. Each fragment is alone in its cell on a clean face, where a film that grows is crowded and rough. Energies are electronic, with no zero-point energy unless they say so. The slab is W64, with its lowest 32 atoms held, in a cell of 1.14 nm² by 22.5 Å, with a dipole correction. Its k-mesh is 3×3 for structures and 3×3 for energies, which are extrapolated from a Gaussian smearing of 0.2 eV. Each energy had a search for lower electronic states. rev-vdW-DF2's also tested for a magnet, and the other methods have spin only where it found one. Free molecules and solids were relaxed in rev-vdW-DF2 too, in cells and meshes of their own, and each method has one cutoff for them and the slab. Atoms count as bonded within 1.22 times the sum of their covalent radii plus 0.1 Å, and hollows of different stacking aren't told apart. Wavenumbers are with the slab held still, so by the reduced mass the stretch of a bond to one of its atoms is too low, by up to about half where that atom is much the lighter.", "search": "The learned potential PET-MAD relaxed 112 starts, which were made by docking it at random sites. It then tried 64 changes to the lowest. Another learned potential relaxed 144 more starts. DFT relaxed 5 of the proposed structures.", "known_errors": ["Against 9 binding energies of H, O and small molecules on Ru, Rh and Ir, derived from measurements, the mean absolute error was 0.33 eV (29% of the mean size) in rev-vdW-DF2, 0.49 (43%) in r²SCAN+rVV10, 0.33 (29%) in optB88-vdW and 0.29 (25%) in RPBE. In rev-vdW-DF2, all of them were too strong. RPBE's error is mostly that of NH₃ and two alkanes, which it binds too weakly or not at all. In rev-vdW-DF2, 7 differences between them of over 0.2 eV (0.61 on average) were 25% off, and 100% had the right sign. So rev-vdW-DF2 missed our pass mark (0.2 eV and 25%, with differences under 50% off and 85% right in sign). Trends between faces are barely tested. No measured case had a halogen, a precursor or a large ligand, or was on Mo or a compound.", "In all 26 whole reactions that were checked against tabulated enthalpies (of metal halides, carbonyls and RuO₄), all four methods put the way from the gaseous precursor to the film too far uphill, by a mean 1.6 to 1.9 eV a molecule (47% to 57% of the mean size). Their spread doesn't show this error, and how it's shared among the steps is unknown.", "A random 75 early fragments were searched again, about three times as hard and from another seed. In rev-vdW-DF2 that found a state over 0.1 eV lower (3% of a mean formation energy) in 6 of them, by at most 0.8 eV. The larger ones among them had had about 50 to 65 starts on PET-MAD, where later ones have 112."], "first_starts_that_became_something_else_on_PET-MAD": {"WO* + Br*": 8, "W* + Br* + O*": 7}, "adsorption_energy_eV": {"reaction": "WOBr(g) → WOBr*", "unpaired_electrons_in_the_gas": 3, "rev-vdW-DF2": -6.75, "r²SCAN+rVV10": -6.86, "optB88-vdW": -6.65, "RPBE": -5.41, "range": "1.45 eV, 23% of their mean size (0.21 eV without RPBE)", "signs": "agree"}, "formation_energy_eV": {"reaction": "W(solid) + HBr(g) + H2O(g) → WOBr* + 1.5 H2(g)", "rev-vdW-DF2": -2.72, "r²SCAN+rVV10": -2.86, "optB88-vdW": -2.92, "RPBE": -2.07, "range": "0.85 eV, 32% of their mean size (0.20 eV without RPBE)", "signs": "agree"}, "desorption": {"about": "Whole, by detailed balance with an ideal gas, assuming that every collision sticks with no barrier, on 15 sites a nm². It may react sooner. The adsorbate's atoms vibrate harmonically on a rigid slab, with imaginary modes and those under 50 cm⁻¹ raised to that, which understates the entropy of what is loosely bound.", "°C": [200, 300, 400], "rev-vdW-DF2_zero_point_change_on_adsorbing_eV": 0.04, "free_energy_of_adsorption_at_10_Pa_eV": {"rev-vdW-DF2": [-5.24, -4.94, -4.64], "r²SCAN+rVV10": [-5.35, -5.05, -4.75], "optB88-vdW": [-5.14, -4.84, -4.54], "RPBE": [-3.9, -3.6, -3.3]}, "log10_rate_constant_per_s": {"rev-vdW-DF2": [-52.1, -39.8, -31.1], "r²SCAN+rVV10": [-53.3, -40.7, -31.9], "optB88-vdW": [-51.0, -38.9, -30.4], "RPBE": [-37.9, -28.0, -21.1], "range": [15.4, 12.7, 10.8], "range_without_RPBE": [2.3, 1.8, 1.5]}}, "in_rev-vdW-DF2": {"bonded": "W to 4 W; Br to 1 W; O to 1 W", "bonds_to_the_slab_Å": {"W1–W(s)": [2.56, 2.56, 2.81, 2.96], "Br2–W(s)": [2.76], "O3–W(s)": [1.99]}, "own_bonds_Å": {"W1–Br2": 2.54, "W1–O3": 1.87}, "bader_charge_e": -0.84, "bader_charges_e": {"W1": 0.69, "Br2": -0.51, "O3": -1.02}, "work_function_eV": {"clean": 5.02, "with_it": 4.84}, "d_band_centre_of_the_bonded_atoms_when_clean_eV": 0.0, "largest_move_of_a_slab_atom_Å": 0.24, "wavenumbers_cm-1": "52 73 99 103 164 216 220 416 665", "poses_and_their_eV_above_it_on_the_structures_mesh": [["W to 4 W; Br to 1 W; O to 1 W", 0.0], ["W to 4 W; Br to 1 W; O to 3 W", 0.51], ["W to 4 W; Br to 1 W; O to 1 W", 0.58], ["W to 4 W; Br to 3 W; O to 2 W", 0.64]], "structure_Å": "W1 0.00 0.00 1.97; Br2 1.93 -1.37 2.88; O3 -1.51 1.07 2.19; W(s) -0.87 -1.37 0.00; W(s) -1.81 1.28 0.24; W(s) 1.89 -1.34 0.12; W(s) 1.00 1.28 0.00"}, "run_times": ["a search for a fragment's poses with the learned potential PET-MAD (67 atoms): 250 s on 16 vCPUs (AMD EPYC).", "relaxations with a learned potential, and not DFT (67 atoms): 13 s on one shared H100.", "rev-vdW-DF2 relaxation of a slab, 6 runs (64 to 67 atoms): 78 to 540 s each on 16 vCPUs (AMD EPYC, Intel Xeon).", "rev-vdW-DF2 single point on a slab, with a search for lower electronic states, 3 runs (64 to 67 atoms): 35 to 581 s each on 16 vCPUs (AMD EPYC).", "r²SCAN+rVV10 single point on a slab, with a search for lower electronic states, 2 runs (64 to 67 atoms): 196 to 253 s each on 16 vCPUs (AMD EPYC, Intel Xeon).", "optB88-vdW single point on a slab, with a search for lower electronic states, 2 runs (64 to 67 atoms): 74 to 75 s each on 16 vCPUs (AMD EPYC).", "RPBE single point on a slab, with a search for lower electronic states, 2 runs (64 to 67 atoms): 36 to 103 s each on 16 vCPUs (AMD EPYC, Intel Xeon).", "rev-vdW-DF2 force constants of an adsorbate by finite differences in the DFT code (67 atoms): 425 s on 16 vCPUs (AMD EPYC)."]}